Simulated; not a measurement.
{"formula": "Ba3Fe2GaO9", "space_group": "P-3m1", "property": "magnetic ground state among collinear orders", "method": {"name": "r²SCAN+U (U = 2.5 eV on Fe)", "program": "dft", "known_error": "On oxides and halides with a U in our tests, it told rightly whether a magnet has a net moment or is an antiferromagnet in 158 of 184, missed measured ordered moments by 0.3 μB on average, and gave an order to 10 of 11 that really have none. Its competing phases and elements may have used any of our builds. Put on one zero, their energies agreed within 0.13 meV per atom in nine of ten, but about one magnetic run in fifty ended in another state."}, "notes": ["The moments are spins alone, and a site's is that within a sphere whose radius is about 0.4 of its atom's shortest bond.", "A label such as O1 counts that element's sites, in the structure's order.", "The polarisation is averaged over about 0.1 eV.", "Moments that are too large can reverse the polarisation's sign, as they do in iron."], "caution": "Some of these results are doubtful; see the notes after them.", "structure": {"cell": {"a": 5.601, "c": 6.865}, "sites": [["Ba", "1a", 0, 0, 0], ["Ba", "2d", "1/3", "2/3", 0.3324], ["Fe", "2d", "1/3", "2/3", 0.83], ["Ga", "1b", 0, 0, 0.5], ["O", "3e", 0.5, 0, 0], ["O", "6i", 0.1691, 0.8309, 0.6706]], "relaxed_in": "r²SCAN+U (U = 2.5 eV on Fe)", "starting_structure": "a calculated one from the Alexandria database"}, "values": {"magnetic_order": "ferromagnetic", "kind_of_order_is_decided_in_this_method": true, "net_moment_μB_per_formula_unit": 7.09, "magnetisation_T": 0.44, "site_moments_μB": {"Fe": 3.44, "O1": -0.05, "O2": -0.05}, "spin_polarisation_at_fermi_level_percent": 40, "list_of_orders": [{"order": "parallel spins", "energy_meV_per_magnetic_atom": 0}, {"order": "spins opposed in none of the Fe–Fe pairs at 3.99 Å and all at 5.57 Å", "energy_meV_per_magnetic_atom": 18.1}, {"order": "spins opposed in 1/6 of the Fe–Fe pairs at 3.99 Å and 1/3 at 5.57 Å", "energy_meV_per_magnetic_atom": 51}, {"order": "spins opposed in 1/3 of the Fe–Fe pairs at 3.99 Å and 1/3 at 5.57 Å", "energy_meV_per_magnetic_atom": 84}, {"order": "spins opposed in all of the Fe–Fe pairs at 3.99 Å and none at 5.57 Å", "energy_meV_per_magnetic_atom": 184}]}, "ground_state": {"method": "r²SCAN+U", "program": "dft", "energy_above_hull_meV_per_atom": 94}, "notes_on_the_results": {"notes": ["By their coarse meshes of k-points, the list's energies can be several meV off.", "The pairs that O bridges at over 140° are Fe–O–Fe at 3.99 Å (180°).", "This is the lowest state found from 14 collinear starts. The list's distances and energies, per Fe, are from rougher runs with fewer k-points, on the structure relaxed from parallel spins. With the two compared states relaxed and with the full k-points, the best other state lies 27 meV per Fe higher. The list leaves out further states, from +92 up.", "The electrons with a U may settle in several states, and this is the lowest that a search found in this cell.", "The minority spin has a gap of 1.75 eV, with the Fermi level within 0.05 eV of its lower edge.", "The crystal comes out as a metal with its U, which suits insulators: a U favours moments, and an order of charges or orbitals that would open a gap can be missed."]}}